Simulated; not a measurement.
{"formula": "TcPt3", "space_group": "I4/mmm", "property": "optical response and colour of a metal", "method": {"name": "r²SCAN", "program": "dft", "known_error": "In our tests on 21 metals, its reflectance near 633 nm missed the measured one by 4 percentage points in the median, but by 19 to 28 in copper, TiN and AuAl₂, and in an earlier test by 38 in VN."}, "notes": ["The spectrum is that of independent particles, without local fields or spin–orbit coupling. The free electrons' damping isn't calculated, but taken as 0.1 eV. The transitions between bands are smeared by 0.1 eV, and their lifetimes, which would smooth peaks and dips, are left out.", "A reflectance is a flat surface's at normal incidence, and the colour is that of its mirror reflection in daylight. They and ε are means over polarisations. The film is free-standing and has that mean ε, and the sunlight is AM1.5G. The sphere is far smaller than the wavelength, and a value for a range is a mean over photon energy.", "These are the figures of the magnetic order that is given, and can change much with that order. The plasma energy and colour can be far off if the moments are false. Its magnetic order, with its orbitals, has less symmetry than the structure, and so adds to any difference between polarisations. Domains, or warmth, would average that part out.", "The lowest plasmon is taken as the first energy at which ε₁ rises through zero with an ε₂ under 2, or under 5 if that zero is sharp."], "caution": "The crystal's structure or ground state is in some doubt; see the notes after the results.", "values": {"unscreened_plasma_energy_of_free_electrons_eV": 3.68, "polarisation_of_plasmon_and_onset": "across c", "lowest_plasmon_eV": null, "interband_onset_eV": null, "reflectance_percent": {"450 nm": 69, "550 nm": 73, "633 nm": 76, "650 nm": 77}, "permittivity_at_633_nm": {"ε1": -26, "ε2": 39}, "interband_ε2": {"0.5 eV": 138, "0.75 eV": 127, "1 eV": 114, "1.25 eV": 90, "1.5 eV": 69, "2 eV": 37, "3 eV": 22, "5 eV": 5.6}, "plasmonic_quality_−ε1/ε2_at_633_nm": 0.66, "colour_CIELAB": {"L*": 88, "a*": 2, "b*": 3, "C*": 3}, "sunlight_absorbed_by_an_opaque_piece_percent": 25, "daylight_through_a_10_nm_film_percent": 11, "width_of_hyperbolic_range_eV": null, "absorption_of_a_small_sphere_in_water_um2_per_um3": {"400 to 700 nm": 7.7, "700 to 1350 nm": 1.7}, "mean_interband_ε2_from_800_to_2500_nm": 106}, "structure": {"cell": {"a": 3.893, "c": 7.913}, "sites": [["Tc", "2a", 0, 0, 0], ["Pt", "2b", 0, 0, 0.5], ["Pt", "4d", 0, 0.5, 0.25]], "relaxed_in": "r²SCAN", "starting_structure": "a calculated one from the Materials Project"}, "ground_state": {"method": "r²SCAN", "program": "dft", "energy_above_hull_meV_per_atom": 54, "magnetic_order": "antiferromagnetic"}, "notes_on_the_results": {"notes": ["The free electrons' plasma energy is 3.68 eV (4.1 across c and 2.8 along c). The plasmon is given for light polarised across c, where the crystal conducts best. That polarisation's ε₁ first rises through zero at 0.45 eV, but with an ε₂ of 179 that is too damped to count as a plasmon. That polarisation has no plasmon up to 24 eV.", "For light polarised across c, the ε₂ of the transitions between bands is already over 1 at 0.3 eV, the lowest energy that is looked at, so no onset is given.", "The absorption of a small sphere of it in water has no strong, clear peak between 0.5 and 5 eV, but rises to 81 μm² per μm³ by 5 eV. The sphere's plasmon needs ε₁ near −3.5 and a small ε₂.", "From 0.85 eV to 1.42 eV, ε₁ is negative for one polarisation and positive for another, and that is the widest of several such stretches. But to count as hyperbolic it has to be larger in size than ε₂ in both, and no such range is 0.05 eV wide. Within that stretch it comes nearest at 1.07 eV, where ε is −24 + 113i across c and 26 + 98i along c.", "The order of its spins splits polarisations that the structure makes alike, so its contrast between polarisations and any hyperbolic range may owe something to that order, and aren't given as values.", "The remaining notes are on the crystal's structure and ground state.", "The crystal lies 54 meV per atom above another structure of this formula, one from Alexandria in space group P4/mmm.", "Only some starts reach its moments, and DFT often gives such a metal moments that the real one lacks, so this one's may not be real."]}, "run_times": {"this_property": ["r²SCAN single point with independent-particle optics (8 atoms, 1,728 k-points, 147 bands, k·p interpolation between the k-points, spin-polarised): 3.1 min on 16 vCPUs (AMD EPYC)."]}}